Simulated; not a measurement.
{"formula": "TlTaS3", "space_group": "Pnma", "property": "point defect", "of": {"defect": "Tl vacancy"}, "method": {"name": "r²SCAN supercell at one k-point, searched from several starting structures in PBEsol, corrected for its size, and set against HSE06's band edges", "program": "VASP 6.6.1, with our DFT code for the band edges and the permittivity, and pydefect 0.10.1 for the correction"}, "notes": ["Charges from +1 to −1 were calculated, in a supercell of 60 atoms whose images lie 10.0 Å apart. There, at one mean-value k-point, away from Γ, VASP relaxed seven defect structures with PBEsol, and then, with r²SCAN, the best at each charge that the defect held. A relaxation stops, often at its first step in the second functional, once it is predicted to gain under 4 meV more in the first or 8 meV in the second, and that gain is counted. One that runs out of steps may have up to 50 meV left. The size correction (after Kumagai and Oba) uses a static permittivity of 20 to over 200 by axis."], "caution": "Some of these results are doubtful; see the notes after them.", "values": {"host_band_gap_eV": 1.09, "stable_charges": [0, -1], "further_charges_may_be_stable": true, "transition_levels": [{"charges": "0/-1", "above_valence_band_eV": 0.01, "below_conduction_band_eV": 1.08, "kind": "shallow acceptor"}], "formation_energy_with_fermi_level_at_valence_band_top_eV": {"0": 0.9, "-1": 0.91}, "formation_energy_with_fermi_level_in_mid_gap_eV": 0.36, "growth_for_these_energies": {"favours_the_defect": "most", "chemical_potentials_from_elements_at_0_K_eV": {"Tl": -1.02}, "in_equilibrium_with": ["solid TaS₃"]}, "opposite_growth": {"chemical_potentials_from_elements_at_0_K_eV": {"Tl": -0.69}, "in_equilibrium_with": ["solid TlTa₃S₆ (structure by analogy)", "solid Tl₃TaS₄ (structure by analogy)"], "adds_to_formation_energy_eV": 0.33}}, "structure": {"cell": {"a": 9.34, "b": 3.519, "c": 14.456}, "sites": [["Tl", "4c", 0.0253, 0.25, 0.1726], ["Ta", "4c", 0.3389, 0.25, 0.9305], ["S", "4c", 0.2461, 0.25, 0.7875], ["S", "4c", 0.3082, 0.25, 0.5], ["S", "4c", 0.479, 0.25, 0.0982]], "relaxed_in": "r²SCAN", "starting_structure": "a measured one from the Crystallography Open Database"}, "ground_state": {"method": "r²SCAN", "program": "our DFT code", "energy_above_hull_meV_per_atom": 0, "magnetic_order": "none"}, "notes_on_the_results": {"notes": ["Aligned by the mean electrostatic potential, HSE06's valence-band top lies 0.21 eV below r²SCAN's, and its conduction-band bottom 0.16 eV above r²SCAN's, whose gap is 0.73 eV with the supercell's settings. These values leave out spin–orbit coupling, which hardly changes the ground state's gap. Unless it is said below, a deep level stays put while those edges move, so its depth changes by that edge's shift.", "The level (0/−1) is shallow: no deeper state of its hole was found by a search that began in PBEsol, and a hydrogen-like model with a calculated band mass of 1.3 free-electron masses binds it by under 0.01 eV.", "At a charge of −1, its 8 nearest S (at first 3.14 to 3.43 Å away) move by under 0.05 Å on average, and its 2 nearest Tl (at first 3.52 Å away) move about 0.2 Å inwards.", "With the Fermi level at the valence-band top, S on Tl's site and a distant vacancy of S together cost 2.5 eV less, so there this vacancy may turn into such a pair.", "With the Fermi level less than 0.19 eV below the conduction-band bottom its energy is below zero, so it would form until it had pushed the Fermi level back.", "The remaining notes are on the crystal's structure and ground state.", "Without spin–orbit coupling, a narrow gap in r²SCAN of a compound of Sb, Te, Hg or Tl can be too wide as well as too narrow."], "on_the_method": {"known_error": "This sort of defect wasn't checked systematically, but donors' levels deeper than 0.1 eV were 0.4 eV from measured ones on average, and anion vacancies' 0.6 eV; formation energies were 0.5 eV off for Schottky and Frenkel pairs, nearly all in halides, and a like calculation of neutral oxygen vacancies was 0.8 eV off."}}, "run_times": {"this_property": ["Our DFT code, r²SCAN single point (20 atoms, 20 k-points): 9 s on 4 vCPUs (AMD EPYC).", "Our DFT code, r²SCAN single point (20 atoms, 84 k-points): 19 s on 4 vCPUs (AMD EPYC).", "Our DFT code, HSE06 single point with band energies (20 atoms, 32 k-points, bands at 3 k-points): 2.1 min on 32 vCPUs (AMD EPYC).", "Our DFT code, HSE06 single point (20 atoms, 32 k-points): 93 s on 32 vCPUs (AMD EPYC).", "Our DFT code, r²SCAN single point with band energies (20 atoms, 48 k-points, bands at 4 k-points): 17 s on 4 vCPUs (AMD EPYC).", "Our DFT code, r²SCAN DFPT Γ-point phonons, permittivity and Born charges with their ground state (20 atoms, 84 k-points, 384-point k-mesh for the density and further k-points of its own for the field's response): 4.6 min on 16 vCPUs (AMD EPYC).", "Our DFT code, r²SCAN DFPT Γ-point phonons with their ground state (20 atoms, 330 k-points): 4.2 min on 16 vCPUs (AMD EPYC).", "pydefect, finite-size charge corrections, 10 runs: 2 to 3 s each on 4 vCPUs (AMD EPYC), summing to 29 s.", "Its runs, timed or not, include those on the perfect crystal, and any on an element, but not those behind its hull of competing phases."]}}